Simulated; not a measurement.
{"formula": "MnIrSb6", "space_group": "C2/m", "property": "magnetic ground state among collinear orders", "method": {"name": "r²SCAN+rVV10", "program": "dft", "known_error": "On metals of V to Ni other than oxides and halides in our tests, it told rightly whether a magnet has a net moment or is an antiferromagnet in 82 of 96, made strong magnets' net moments 14% too large on average, and gave moments to 13 of 22 that have no magnetic order. Its competing phases and elements may have used any of our builds. Put on one zero, their energies agreed within 0.13 meV per atom in nine of ten, but about one magnetic run in fifty ended in another state."}, "notes": ["The moments are spins alone, and a site's is that within a sphere whose radius is about 0.4 of its atom's shortest bond.", "A label such as Sb3 counts that element's sites, in the structure's order.", "The values with spin–orbit coupling rest on a further run, with no atom moved and the spins started along c. All the others leave it out.", "Plain r²SCAN's moments in the antiferromagnetic metals that we tested were about right where the measured ones are large, but 1 to 2 μB too high where those are about 2 μB or less. Plain r²SCAN also gives moments, small or large, to many metals that have no magnetic order."], "caution": "Some of these results are doubtful; see the notes after them.", "values": {"magnetic_order": "antiferromagnetic", "kind_of_order_is_decided_in_this_method": true, "net_moment_μB_per_formula_unit": 0.0, "site_moments_μB": {"Mn": [3.27, -3.27], "Sb3": [0.05, -0.05], "Sb4": [0.06, -0.06]}, "with_spin_orbit": {"sizes_of_spin_moments_μB": {"Mn": 3.28}}, "without_it_on_the_same_k_points": {"sizes_of_spin_moments_μB": {"Mn": 3.28}}, "list_of_orders": [{"order": "the ground state's order (spins opposed in all of the Mn–Mn pairs at 4.67 Å, all at 6.59 Å and all at 6.67 Å)", "energy_meV_per_magnetic_atom": -98}, {"order": "spins opposed in all of the Mn–Mn pairs at 4.67 Å, all at 6.59 Å and none at 6.67 Å", "energy_meV_per_magnetic_atom": -38}, {"order": "spins opposed in all of the Mn–Mn pairs at 4.67 Å, none at 6.59 Å and all at 6.67 Å", "energy_meV_per_magnetic_atom": -36}, {"order": "spins opposed in all of the Mn–Mn pairs at 4.67 Å, none at 6.59 Å and none at 6.67 Å", "energy_meV_per_magnetic_atom": -28}, {"order": "parallel spins", "energy_meV_per_magnetic_atom": 0}]}, "structure": {"cell": {"a": 13.185, "b": 9.346, "c": 9.382, "beta": 134.73}, "sites": [["Mn", "4e", 0.25, 0.25, 0], ["Ir", "4f", 0.25, 0.25, 0.5], ["Sb", "4i", 0.154, 0, 0.8076], ["Sb", "4i", 0.1639, 0, 0.512], ["Sb", "8j", -0.001, 0.3464, 0.6583], ["Sb", "8j", 0.1535, 0.1597, 0.1563]], "relaxed_in": "r²SCAN+rVV10", "starting_structure": "a calculated one from the Alexandria database"}, "ground_state": {"method": "r²SCAN+rVV10", "program": "dft", "energy_above_hull_meV_per_atom": 50}, "notes_on_the_results": {"notes": ["By their coarse meshes of k-points, the list's energies can be several meV off.", "Spins are opposed in all of the Mn–Mn pairs at 4.67 Å and in all at 6.59 Å. The spins form alternating (110) layers, 3.3 Å apart.", "This is the lowest state found from nine collinear starts. The list's distances and energies, per Mn, are from rougher runs with fewer k-points, on the structure relaxed from parallel spins. With the two compared states relaxed and with the full k-points, this state lies 104 meV per Mn below parallel spins. The list leaves out further states, from −13.2 up."]}}